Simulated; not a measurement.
{"formula": "ScZn2", "space_group": "P6_3/mmc", "property": "surface energy and work function", "of": {"face": "(1 0 -1 0)", "termination": "Sc2Zn, with 2 Zn at 0.75 Å beneath it as cut"}, "method": {"name": "r²SCAN on a slab", "program": "dft", "known_error": "In our r²SCAN tests, work functions were 0.2 eV too low on average and up to 0.7 (37 faces of 16 crystals), and five elements' mean surface energies within 21% of measurement; compounds' are untested."}, "notes": ["The surface stress is rough: in our test on one face of a metal, it went from 0.8 to 1.9 N/m with the mesh and the thickness.", "The cut breaks 36.5 Sc–Zn (3.00 to 3.06 Å), 9.1 Sc–Sc (3.19 Å) and 9.1 Zn–Zn (2.54 Å) bonds per nm², for the two new faces together.", "The slab is bare and stoichiometric. A learned potential (PET-OMat) chose its cut and starting positions, from which r²SCAN relaxed it. A reconstruction may have been missed, and no other thickness was tried.", "The remaining notes are on the crystal's structure and ground state.", "A real form can lie above another if it is made at high pressure or temperature. DFT can also misrank two forms, as r²SCAN puts rutile above anatase, and hcp Co above bcc."], "structure": {"cell": {"a": 5.217, "c": 8.409}, "sites": [["Sc", "4f", "1/3", "2/3", 0.0617], ["Zn", "2a", 0, 0, 0], ["Zn", "6h", 0.8291, 0.6582, 0.25]], "relaxed_in": "r²SCAN", "starting_structure": "a calculated one from the Materials Project", "slab": {"atoms": 36, "thickness_A": 13.6, "surface_cell": {"a": 5.22, "b": 8.41, "gamma": 90.0}}}, "values": {"surface_energy_J_per_m2": 1.37, "work_function_eV": 3.46, "tensile_surface_stress_averaged_over_directions_N_per_m": 2.0, "outer_atoms_move_out_from_slab_middle_A": {"Sc": -0.03, "Zn": 0.1}}, "ground_state": {"method": "r²SCAN", "program": "dft", "energy_above_hull_meV_per_atom": 18, "magnetic_order": "none"}, "notes_on_the_results": {"notes": ["The remaining notes are on the crystal's structure and ground state.", "The crystal lies 18 meV per atom above another structure of this formula, one built by analogy with a form of LuZn₂, in space group P6/mmm."]}, "run_times": {"this_property": ["The learned potential PET-OMat, first guess at the structure, which DFT may not use (12 atoms): 15 s on 4 vCPUs (AMD EPYC).", "The learned potential PET-OMat, screening and relaxations of candidate slabs, 3 runs (at most 112 atoms): from 73 s (1 face) to 2.7 min (12 faces) on 16 vCPUs (AMD EPYC), summing to 5.7 min.", "r²SCAN relaxation in a fixed cell, 6 runs (cell with vacuum): from 37 s (24 atoms, 49 k-points, 5 steps) to 3.5 min (72 atoms, 16 k-points, 4 steps) on 16 vCPUs (AMD EPYC), summing to 11 min.", "r²SCAN single point, 10 runs: from 26 s (12 atoms, 1,155 k-points) to 5.3 min (72 atoms, 36 k-points, cell with vacuum) on 16 vCPUs (AMD EPYC), summing to 18 min.", "r²SCAN single point (12 atoms, 968 k-points): 30 s on 4 vCPUs (AMD EPYC).", "Together these used 9.2 vCPU-hours.", "These runs were for 6 cuts of its faces together."]}}